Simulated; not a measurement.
{"material": "amorphous Ta₀.₉Si₀.₁O₂.₄₅ on monolayer MoTe₂", "family": "amorphous insulators on monolayer channels", "design": {"channel": "MoTe2", "host": "Ta", "guest": "Si", "share": 0.1, "nitrogen": 0}, "what": "one periodic stack of amorphous Ta₀.₉Si₀.₁O₂.₄₅ and monolayer MoTe₂, with two interfaces", "formula": "Mo12Ta36H8O102Si4Te24", "method": "A stack is periodic, with one perfect trigonal prismatic sheet of 12 formula units between the two faces of a film of the insulator. The film was melted and quenched alone by the learned potential PET-MAD, with every mass set to 25 u, and four hydrogens on each face, which extra anions balance (two H₂O in an oxide). Restraints kept it within 21 Å, the anions apart, and each hydrogen on an anion near its face. That potential, with D3's dispersion, laid the sheet on the film and set the stack's height. Then r²SCAN+rVV10 relaxed its atoms for up to about eight steps at Γ, and r²SCAN at one other k-point lined up the sheet and the film's middle by the potentials at their atoms. The insulator's edges are medians over 6 cells of the glass alone, which PET-MAD quenched and r²SCAN relaxed. They are from PBE0 with 1/ε∞ of exact exchange, in one snapshot of PET-MAD's zero-point and 300 K vibrations. The sheet is cut from the 2H crystal, as r²SCAN+rVV10 relaxes that. Its edges are the free sheet's in HSE06, each moved as spin–orbit coupling moves r²SCAN's. The code is our DFT code, but for the crystal, the spin–orbit shifts and the glass's ε∞, which are VASP's.", "check_against_measurements": {"summary": "This method failed its check, against 20 barriers for holes by photoemission on MoS₂ and WS₂ of one or more layers. A change of insulator was 1.31 eV off (root mean square), where 0.5 was allowed and predicting no change gives 1.28. The values were 1.0 eV off, and the worst, one each of TiO₂ and ZnO, 2.5 eV. Three changes of channel on silica were 0.95 eV off, against 0.57. Six conduction edges by internal photoemission were from 0.4 eV too low to 1.4 eV too high. These figures are from before hydrogen was tethered to the anions in the melt. The channel's gap, which the barrier for electrons subtracts, is unchecked, as are the density, the permittivity and the bonds.", "properties": {}}, "caveats": ["The barriers rest on the dipoles of the film's faces, which the potential and the assumed amount of hydrogen set, and the standard errors leave that out. The potential feels no long-range field, and nothing keeps a film unpolarised. So a stack's barriers are for the film's middle, between faces whose own can differ by 2 eV. An insulator that is grown on a sheet may meet it quite differently, and its screening of the sheet's gap isn't included.", "A stack has a gap if r²SCAN gives it over 0.3 eV at its one k-point. The others are averaged in, and the mean is unsound if they are the majority.", "By our own rule, a cell is partly crystallised if its cations' strongest Bragg peak is over half a perfect crystal's. Glassy ones have 0.15 to 0.4 of it, and some lie between.", "The hybrid's gaps of these glasses can miss those of real films by about 2 eV either way. Silica's is 9.9 eV against a measured 8.9 (Afanas'ev and Stesmans, 2000).", "The quick quench leaves defects in some films, such as molecules of water, or silicon with under four anions."], "this_stack": {"electron_barrier_ev": 0.632, "hole_barrier_ev": 3.784, "r2scan_gap_at_one_k_point_ev": 1.189}, "mean_of_all_stacks": {"electron_barrier_ev": 0.47, "hole_barrier_ev": 3.946, "percent_with_a_gap": 93.75}, "partly_crystallised": false, "strongest_bragg_peak_of_the_cations": 0.226, "closest_pair_across_without_hydrogen": {"atoms": "Te–O", "angstrom": 3.06}, "hydrogens_on_no_anion": 0, "oxygens_with_two_or_more_hydrogens": 0, "silicons_with_under_four_anions": 0, "quench_ps": 13.8, "structure_from_learned_potential": {"lattice_angstrom": [[12.271, 0.0, 0.0], [-6.135, 10.627, 0.0], [0.0, 0.0, 27.287]], "sites_fractional": [["Mo", 0.1624, 0.6827, 0.0588], ["Te", 0.8284, 0.3514, 0.9957], ["Te", 0.831, 0.3515, 0.1254], ["Mo", 0.3294, 0.0159, 0.0585], ["Te", 0.9967, 0.6832, 0.9926], ["Te", 0.9977, 0.6858, 0.1246], ["Mo", 0.1626, 0.1828, 0.0581], ["Te", 0.8295, 0.8502, 0.992], ["Te", 0.8295, 0.8501, 0.1236], ["Mo", 0.3291, 0.516, 0.0586], ["Te", 0.9949, 0.1829, 0.9924], ["Te", 0.996, 0.1825, 0.1241], ["Mo", 0.4953, 0.849, 0.0594], ["Te", 0.1622, 0.5157, 0.9926], ["Te", 0.1631, 0.5169, 0.1248], ["Mo", 0.4946, 0.3473, 0.0579], ["Te", 0.1635, 0.0166, 0.9921], ["Te", 0.1623, 0.0162, 0.1239], ["Mo", 0.6628, 0.6838, 0.0578], ["Te", 0.3289, 0.3492, 0.9921], ["Te", 0.3286, 0.3486, 0.1239], ["Mo", 0.8287, 0.0162, 0.0584], ["Te", 0.4949, 0.6833, 0.9929], ["Te", 0.4964, 0.6822, 0.1244], ["Mo", 0.6621, 0.1828, 0.06], ["Te", 0.3296, 0.8488, 0.9926], ["Te", 0.3284, 0.8493, 0.1248], ["Mo", 0.8315, 0.5194, 0.0594], ["Te", 0.4972, 0.1816, 0.9926], ["Te", 0.4945, 0.1821, 0.1248], ["Mo", 0.9964, 0.8503, 0.058], ["Te", 0.6637, 0.5159, 0.9926], ["Te", 0.6606, 0.5146, 0.1226], ["Mo", 0.9966, 0.3502, 0.0592], ["Te", 0.6605, 0.0161, 0.9938], ["Te", 0.663, 0.0157, 0.125], ["O", 0.0192, 0.9543, 0.6584], ["Si", 0.0717, 0.521, 0.5742], ["O", 0.7247, 0.8111, 0.2982], ["O", 0.9929, 0.5762, 0.6026], ["O", 0.5349, 0.8624, 0.3323], ["O", 0.6988, 0.0615, 0.2774], ["O", 0.6478, 0.6961, 0.8944], ["O", 0.3775, 0.8932, 0.8145], ["O", 0.6457, 0.2787, 0.3138], ["O", 0.0072, 0.447, 0.7841], ["O", 0.9797, 0.2195, 0.547], ["O", 0.7624, 0.6687, 0.2254], ["O", 0.8956, 0.2355, 0.453], ["O", 0.0928, 0.1998, 0.4665], ["Ta", 0.3338, 0.4239, 0.568], ["Ta", 0.9582, 0.2985, 0.3923], ["O", 0.212, 0.6402, 0.5653], ["O", 0.979, 0.0752, 0.8419], ["O", 0.4589, 0.8823, 0.4373], ["O", 0.4168, 0.9739, 0.626], ["Ta", 0.2937, 0.6071, 0.6903], ["O", 0.2146, 0.1967, 0.8691], ["Ta", 0.7163, 0.0741, 0.7373], ["Ta", 0.8486, 0.0765, 0.5852], ["O", 0.9213, 0.8057, 0.5862], ["O", 0.7722, 0.385, 0.7706], ["Ta", 0.7654, 0.6849, 0.2926], ["O", 0.9667, 0.1539, 0.6392], ["O", 0.0522, 0.2402, 0.3566], ["O", 0.2555, 0.0828, 0.6277], ["O", 0.9215, 0.0058, 0.3326], ["O", 0.5821, 0.0966, 0.7585], ["O", 0.0571, 0.9015, 0.8707], ["O", 0.0803, 0.9937, 0.5356], ["Ta", 0.4173, 0.0513, 0.7909], ["Ta", 0.5892, 0.6275, 0.4924], ["Ta", 0.7227, 0.6336, 0.8543], ["Ta", 0.3191, 0.8078, 0.5869], ["Ta", 0.4391, 0.207, 0.4295], ["O", 0.9474, 0.4985, 0.7008], ["O", 0.9304, 0.7946, 0.3187], ["O", 0.9822, 0.5932, 0.4229], ["O", 0.3462, 0.8875, 0.5253], ["Ta", 0.1573, 0.6371, 0.401], ["O", 0.6562, 0.9243, 0.7885], ["O", 0.8574, 0.2543, 0.7237], ["Ta", 0.1271, 0.3241, 0.6473], ["O", 0.6166, 0.5488, 0.321], ["Ta", 0.9537, 0.5118, 0.2881], ["O", 0.1857, 0.943, 0.4638], ["O", 0.8798, 0.3368, 0.2627], ["Ta", 0.2935, 0.8789, 0.4553], ["O", 0.8136, 0.541, 0.3039], ["O", 0.3247, 0.6558, 0.3841], ["Ta", 0.3171, 0.7116, 0.8212], ["O", 0.9527, 0.4821, 0.8891], ["O", 0.8533, 0.0291, 0.7255], ["O", 0.1728, 0.8437, 0.5982], ["O", 0.2278, 0.4139, 0.5174], ["O", 0.9607, 0.7291, 0.5032], ["O", 0.8539, 0.9712, 0.5361], ["O", 0.3019, 0.6752, 0.7546], ["O", 0.6251, 0.4582, 0.8367], ["O", 0.2169, 0.807, 0.3885], ["O", 0.8697, 0.361, 0.3558], ["Ta", 0.7595, 0.2186, 0.3061], ["O", 0.794, 0.3752, 0.6304], ["Ta", 0.3833, 0.0762, 0.6631], ["Ta", 0.6487, 0.8321, 0.8411], ["Ta", 0.6144, 0.3178, 0.8025], ["O", 0.0686, 0.0155, 0.7637], ["Ta", 0.7619, 0.6636, 0.6087], ["O", 0.523, 0.6804, 0.4429], ["O", 0.5687, 0.2637, 0.4727], ["O", 0.0155, 0.6035, 0.2358], ["O", 0.144, 0.1419, 0.2928], ["Si", 0.8984, 0.5162, 0.6485], ["O", 0.464, 0.6597, 0.6876], ["O", 0.5432, 0.1748, 0.8412], ["O", 0.7673, 0.6967, 0.4609], ["O", 0.3002, 0.4899, 0.6276], ["O", 0.1611, 0.4416, 0.7016], ["Ta", 0.1228, 0.0655, 0.4579], ["O", 0.7705, 0.466, 0.5046], ["O", 0.4883, 0.3142, 0.3721], ["O", 0.4736, 0.7534, 0.8536], ["O", 0.6886, 0.8844, 0.395], ["O", 0.0585, 0.4104, 0.6112], ["Ta", 0.1178, 0.0436, 0.8324], ["O", 0.4843, 0.2532, 0.7616], ["O", 0.5365, 0.2212, 0.6599], ["Ta", 0.8567, 0.595, 0.461], ["O", 0.16, 0.6706, 0.8469], ["O", 0.0209, 0.4542, 0.5215], ["O", 0.8372, 0.6059, 0.6549], ["Ta", 0.8729, 0.1411, 0.8598], ["O", 0.2791, 0.0581, 0.8173], ["O", 0.7429, 0.9323, 0.6228], ["O", 0.2112, 0.6991, 0.4659], ["O", 0.7375, 0.138, 0.5749], ["O", 0.4315, 0.3447, 0.5564], ["O", 0.3065, 0.1954, 0.4641], ["O", 0.7985, 0.2033, 0.9078], ["O", 0.14, 0.2235, 0.702], ["O", 0.5532, 0.4683, 0.4785], ["O", 0.6664, 0.5049, 0.5804], ["O", 0.251, 0.5319, 0.8392], ["Ta", 0.5908, 0.3685, 0.5321], ["Ta", 0.5845, 0.8092, 0.6503], ["O", 0.4007, 0.0472, 0.4169], ["O", 0.8747, 0.6704, 0.8767], ["Ta", 0.1031, 0.9444, 0.5992], ["Ta", 0.7124, 0.9482, 0.3328], ["O", 0.6664, 0.7022, 0.6475], ["O", 0.0254, 0.3105, 0.8669], ["Ta", 0.8889, 0.8409, 0.5123], ["O", 0.5971, 0.9089, 0.7012], ["O", 0.7184, 0.727, 0.5438], ["Ta", 0.6518, 0.4244, 0.3474], ["Si", 0.8945, 0.3899, 0.7432], ["O", 0.7959, 0.1307, 0.3587], ["Ta", 0.4902, 0.7839, 0.3982], ["O", 0.473, 0.5846, 0.5445], ["O", 0.8028, 0.1543, 0.8045], ["Ta", 0.0763, 0.4764, 0.846], ["O", 0.7355, 0.4932, 0.4029], ["Ta", 0.0519, 0.3241, 0.496], ["O", 0.132, 0.082, 0.3869], ["Ta", 0.0099, 0.0587, 0.7072], ["O", 0.473, 0.8023, 0.6005], ["O", 0.2041, 0.2709, 0.6], ["O", 0.7318, 0.7485, 0.8065], ["O", 0.7471, 0.9683, 0.8824], ["O", 0.0932, 0.439, 0.4216], ["Si", 0.0689, 0.1212, 0.3437], ["O", 0.5811, 0.2333, 0.5658], ["O", 0.2613, 0.7136, 0.6549], ["Ta", 0.6706, 0.2113, 0.6208], ["O", 0.0855, 0.5787, 0.3329], ["O", 0.6871, 0.1188, 0.6697], ["O", 0.9515, 0.9322, 0.4533], ["O", 0.3372, 0.0086, 0.7257], ["H", 0.9263, 0.9285, 0.328], ["H", 0.2332, 0.1717, 0.2955], ["H", 0.7506, 0.6054, 0.2013], ["H", 0.9993, 0.7818, 0.3277], ["H", 0.9409, 0.5551, 0.8886], ["H", 0.176, 0.2473, 0.8751], ["H", 0.8329, 0.2934, 0.9053], ["H", 0.9908, 0.8104, 0.8736]]}, "structure_after_r2scan": {"lattice_angstrom": [[12.271, 0.0, 0.0], [-6.135, 10.627, 0.0], [0.0, 0.0, 27.287]], "sites_fractional": [["Mo", 0.1398, 0.6995, 0.0595], ["Te", 0.8052, 0.3694, 0.9957], ["Te", 0.8079, 0.3676, 0.1258], ["Mo", 0.3076, 0.0337, 0.0596], ["Te", 0.9752, 0.7013, 0.9933], ["Te", 0.977, 0.7025, 0.1263], ["Mo", 0.1396, 0.1994, 0.0595], ["Te", 0.8084, 0.8678, 0.9937], ["Te", 0.8068, 0.8676, 0.1251], ["Mo", 0.3085, 0.5335, 0.0592], ["Te", 0.9731, 0.1977, 0.9935], ["Te", 0.9729, 0.1994, 0.1255], ["Mo", 0.4722, 0.8651, 0.0602], ["Te", 0.1405, 0.5323, 0.9933], ["Te", 0.1406, 0.5322, 0.1249], ["Mo", 0.4708, 0.3627, 0.0592], ["Te", 0.1405, 0.033, 0.9936], ["Te", 0.1404, 0.0335, 0.1255], ["Mo", 0.6392, 0.7023, 0.0589], ["Te", 0.3063, 0.3659, 0.9931], ["Te", 0.3059, 0.3658, 0.1252], ["Mo", 0.8063, 0.0338, 0.0594], ["Te", 0.4732, 0.701, 0.9929], ["Te", 0.4732, 0.6995, 0.1259], ["Mo", 0.638, 0.2006, 0.0602], ["Te", 0.307, 0.8661, 0.9936], ["Te", 0.3058, 0.8657, 0.1257], ["Mo", 0.811, 0.5373, 0.0605], ["Te", 0.4729, 0.1987, 0.9927], ["Te", 0.4719, 0.199, 0.1262], ["Mo", 0.9743, 0.8663, 0.0598], ["Te", 0.6412, 0.5333, 0.9944], ["Te", 0.6386, 0.5333, 0.1229], ["Mo", 0.9732, 0.3651, 0.0592], ["Te", 0.6373, 0.0331, 0.9943], ["Te", 0.6396, 0.0335, 0.1257], ["O", 0.0233, 0.9478, 0.66], ["Si", 0.0824, 0.517, 0.5734], ["O", 0.7312, 0.7988, 0.2996], ["O", 0.0012, 0.5685, 0.6025], ["O", 0.5403, 0.8476, 0.3317], ["O", 0.7036, 0.0464, 0.2779], ["O", 0.6526, 0.7095, 0.8968], ["O", 0.3807, 0.9076, 0.8201], ["O", 0.6508, 0.2637, 0.3142], ["O", 0.019, 0.452, 0.7835], ["O", 0.9774, 0.2139, 0.5449], ["O", 0.7841, 0.6645, 0.2256], ["O", 0.8994, 0.2261, 0.4509], ["O", 0.0896, 0.1849, 0.4659], ["Ta", 0.3354, 0.3929, 0.5607], ["Ta", 0.9641, 0.2854, 0.3901], ["O", 0.2222, 0.6375, 0.5655], ["O", 0.9872, 0.0836, 0.8477], ["O", 0.4638, 0.873, 0.4363], ["O", 0.419, 0.9723, 0.6259], ["Ta", 0.2886, 0.6277, 0.7005], ["O", 0.2268, 0.2057, 0.8699], ["Ta", 0.7221, 0.0729, 0.7404], ["Ta", 0.8565, 0.0689, 0.5854], ["O", 0.9212, 0.7995, 0.5865], ["O", 0.7832, 0.394, 0.7713], ["Ta", 0.7742, 0.6733, 0.2919], ["O", 0.9773, 0.1475, 0.6376], ["O", 0.0619, 0.2288, 0.3556], ["O", 0.258, 0.0772, 0.6277], ["O", 0.9277, 0.9907, 0.3366], ["O", 0.5884, 0.0965, 0.759], ["O", 0.0703, 0.9092, 0.8681], ["O", 0.0861, 0.9865, 0.5347], ["Ta", 0.425, 0.0625, 0.7924], ["Ta", 0.5929, 0.6122, 0.4901], ["Ta", 0.724, 0.6417, 0.8566], ["Ta", 0.3245, 0.8062, 0.5872], ["Ta", 0.4405, 0.1974, 0.4285], ["O", 0.956, 0.5001, 0.7005], ["O", 0.9306, 0.7783, 0.3259], ["O", 0.9901, 0.5908, 0.4213], ["O", 0.3529, 0.8829, 0.5247], ["Ta", 0.1647, 0.6281, 0.3993], ["O", 0.658, 0.9291, 0.7915], ["O", 0.86, 0.2559, 0.725], ["Ta", 0.1528, 0.3268, 0.6433], ["O", 0.6254, 0.5362, 0.3188], ["Ta", 0.961, 0.5002, 0.2864], ["O", 0.1893, 0.9307, 0.4638], ["O", 0.8868, 0.3254, 0.2609], ["Ta", 0.2979, 0.869, 0.455], ["O", 0.8223, 0.5284, 0.3041], ["O", 0.3299, 0.6451, 0.3834], ["Ta", 0.3194, 0.726, 0.83], ["O", 0.9419, 0.4836, 0.8808], ["O", 0.8599, 0.0306, 0.7241], ["O", 0.1752, 0.8397, 0.5968], ["O", 0.2297, 0.3996, 0.5117], ["O", 0.962, 0.7162, 0.5051], ["O", 0.8618, 0.9631, 0.536], ["O", 0.2943, 0.7025, 0.7613], ["O", 0.6286, 0.4677, 0.8361], ["O", 0.2236, 0.7976, 0.3874], ["O", 0.8776, 0.3492, 0.3536], ["Ta", 0.7665, 0.207, 0.304], ["O", 0.8038, 0.3678, 0.6308], ["Ta", 0.3903, 0.0777, 0.6634], ["Ta", 0.6502, 0.8391, 0.846], ["Ta", 0.6245, 0.3303, 0.8026], ["O", 0.0741, 0.0308, 0.7639], ["Ta", 0.7598, 0.6558, 0.6071], ["O", 0.5294, 0.6675, 0.4405], ["O", 0.5714, 0.2475, 0.4708], ["O", 0.0242, 0.5951, 0.2355], ["O", 0.1451, 0.1216, 0.2921], ["Si", 0.904, 0.5111, 0.6476], ["O", 0.4471, 0.6579, 0.6871], ["O", 0.552, 0.1855, 0.8405], ["O", 0.7741, 0.6857, 0.4597], ["O", 0.3241, 0.4566, 0.6227], ["O", 0.1817, 0.4555, 0.6954], ["Ta", 0.1264, 0.0566, 0.4589], ["O", 0.7817, 0.4507, 0.5024], ["O", 0.4935, 0.3039, 0.3712], ["O", 0.4759, 0.7654, 0.8603], ["O", 0.6931, 0.8794, 0.3959], ["O", 0.0758, 0.4062, 0.6082], ["Ta", 0.1242, 0.0548, 0.8329], ["O", 0.499, 0.2634, 0.7593], ["O", 0.5451, 0.2208, 0.6575], ["Ta", 0.8633, 0.5849, 0.4602], ["O", 0.1677, 0.676, 0.861], ["O", 0.0291, 0.4519, 0.5205], ["O", 0.837, 0.5964, 0.6518], ["Ta", 0.8781, 0.1492, 0.8638], ["O", 0.2879, 0.0746, 0.8138], ["O", 0.7451, 0.9227, 0.6221], ["O", 0.2161, 0.6895, 0.4652], ["O", 0.7428, 0.127, 0.5765], ["O", 0.4387, 0.3199, 0.5518], ["O", 0.3101, 0.1871, 0.465], ["O", 0.8023, 0.2201, 0.9055], ["O", 0.1534, 0.2283, 0.6988], ["O", 0.5626, 0.4548, 0.4751], ["O", 0.6724, 0.4998, 0.5754], ["O", 0.2558, 0.5435, 0.8344], ["Ta", 0.6035, 0.3559, 0.5292], ["Ta", 0.5873, 0.8029, 0.6512], ["O", 0.4014, 0.0378, 0.4156], ["O", 0.8811, 0.6863, 0.8741], ["Ta", 0.1057, 0.9399, 0.5995], ["Ta", 0.7193, 0.9359, 0.3322], ["O", 0.6578, 0.6858, 0.6468], ["O", 0.0351, 0.3204, 0.8696], ["Ta", 0.8918, 0.8299, 0.5116], ["O", 0.6069, 0.9017, 0.7029], ["O", 0.7194, 0.7192, 0.5418], ["Ta", 0.6581, 0.4116, 0.3466], ["Si", 0.9023, 0.3933, 0.7443], ["O", 0.8061, 0.1206, 0.3567], ["Ta", 0.4961, 0.7742, 0.3976], ["O", 0.4726, 0.5622, 0.5398], ["O", 0.8146, 0.1558, 0.8055], ["Ta", 0.0804, 0.4811, 0.8474], ["O", 0.7419, 0.4812, 0.4022], ["Ta", 0.0537, 0.3186, 0.4943], ["O", 0.1417, 0.0726, 0.3878], ["Ta", 0.0161, 0.0625, 0.7048], ["O", 0.4784, 0.8033, 0.6015], ["O", 0.1941, 0.2468, 0.5901], ["O", 0.7278, 0.7538, 0.8089], ["O", 0.7503, 0.979, 0.8852], ["O", 0.0967, 0.4286, 0.4205], ["Si", 0.0759, 0.1074, 0.344], ["O", 0.5957, 0.2245, 0.5641], ["O", 0.2605, 0.7206, 0.6555], ["Ta", 0.6786, 0.2037, 0.622], ["O", 0.0918, 0.5662, 0.3326], ["O", 0.6912, 0.1113, 0.6714], ["O", 0.9569, 0.9189, 0.4524], ["O", 0.3488, 0.012, 0.726], ["H", 0.9295, 0.9107, 0.335], ["H", 0.23, 0.1375, 0.2914], ["H", 0.7346, 0.6186, 0.1962], ["H", 0.9987, 0.7661, 0.3366], ["H", 0.9352, 0.5591, 0.8851], ["H", 0.1887, 0.2545, 0.8799], ["H", 0.8373, 0.3109, 0.9053], ["H", 0.9987, 0.8197, 0.8719]]}, "definitions": "The barrier for holes is the channel's valence edge less the insulator's, and that for electrons is the insulator's conduction edge less the channel's. By our own rule, the glass's valence edge passes over one filled level for every 20 anions, which in oxides usually puts it 0.2 to 0.7 eV under the highest, and with nitrogen can put it further. Its conduction edge passes over up to as many empty levels that are spread over fewer than ten atoms.", "run_times": ["r²SCAN and HSE06 on the channel in our DFT code, 2 runs (3 to 12 atoms): 17 to 235 s each on 16 vCPUs (AMD EPYC, Intel Xeon).", "melt, quench and vibrations of the glass with PET-MAD, 6 runs (100 atoms): 1,555 to 1,980 s each on 4 vCPUs (AMD EPYC).", "r²SCAN relaxation of the glass in our DFT code, 6 runs (100 atoms): 198 to 371 s each on 16 vCPUs (AMD EPYC, Intel Xeon).", "levels of the glass in our DFT code, once with HSE06 and twice with dielectric-dependent PBE0, 6 runs (100 atoms): 230 to 503 s each on 16 vCPUs (AMD EPYC, Intel Xeon).", "melt and quench of the film with PET-MAD, 16 runs (150 atoms): 1,159 to 2,894 s each on 4 vCPUs (AMD EPYC, Intel Xeon).", "relaxation of the sheet on the film with PET-MAD and D3, 16 runs (186 atoms): 396 to 979 s each on 4 vCPUs (AMD EPYC, Intel Xeon).", "r²SCAN+rVV10 relaxation of the stack in our DFT code, 16 runs (186 atoms): 117 to 529 s each on 16 vCPUs (AMD EPYC, Intel Xeon)."]}